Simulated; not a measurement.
{"formula": "Mg2(PO4)(OH)", "space_group": "Pnma", "property": "relaxed structure and formation energy", "method": {"name": "r²SCAN", "program": "dft", "known_error": "On oxides and halides in our tests, it missed measured formation enthalpies by 0.07 eV per atom and volumes by 1% on average. Its competing phases and elements may have used any of our builds. Put on one zero, their energies agreed within 0.13 meV per atom in nine of ten, but about one magnetic run in fifty ended in another state."}, "notes": ["A learned potential took the relaxation's first steps, and DFT finished it. No distortion of lower symmetry was looked for, except any that an order of spins or orbitals brings, so the crystal may be unstable against one.", "The hull is built from a list of measured and predicted phases of these elements, in the same method. Most of those were relaxed by a learned potential and then loosely by DFT, which in a few left the potential's cell as it was.", "A label such as Mg1 counts that element's sites, in the structure's order.", "The formation energy is relative to hcp Mg, H₂ molecules, black P (measured enthalpies usually start from red P or else from white P, which lies higher) and O₂ molecules.", "A real form can lie above another if it is made at high pressure or temperature. DFT can also misrank two forms, as r²SCAN puts rutile above anatase, and hcp Co above bcc.", "The gap in r²SCAN is typically 20 to 30% too narrow, by our tests."], "structure": {"cell": {"a": 8.24, "b": 6.137, "c": 7.391}, "sites": [["Mg", "4a", 0, 0, 0], ["Mg", "4c", 0.177, 0.25, 0.4226], ["H", "4c", 0.4479, 0.25, 0.2348], ["P", "4c", 0.3237, 0.25, 0.8331], ["O", "4c", 0.0413, 0.25, 0.186], ["O", "4c", 0.3651, 0.25, 0.6268], ["O", "4c", 0.4803, 0.25, 0.9387], ["O", "8d", 0.2218, 0.0456, 0.8754]], "relaxed_in": "r²SCAN", "before_relaxation": {"source": "a calculated one from the Materials Project", "space_group": "Pnma", "cell": {"a": 8.218, "b": 6.138, "c": 7.371}, "sites": [["Mg", "4a", 0, 0, 0], ["Mg", "4c", 0.1777, 0.25, 0.4218], ["H", "4c", 0.4478, 0.25, 0.2324], ["P", "4c", 0.3236, 0.25, 0.8336], ["O", "4c", 0.0407, 0.25, 0.1863], ["O", "4c", 0.3654, 0.25, 0.6274], ["O", "4c", 0.4797, 0.25, 0.9401], ["O", "8d", 0.2216, 0.0461, 0.8753]]}}, "values": {"formation_energy_eV_per_atom": -2.594, "energy_above_hull_meV_per_atom": 6, "cohesive_energy_eV_per_atom": 5.19, "band_gap_eV": 5.85, "gap_is_direct": true, "least_direct_gap_eV": 5.85, "density_g_per_cm3": 2.85, "volume_Å3_per_atom": 10.38, "magnetic_order": "none", "dimensions_of_bonding": 3, "is_polar": false, "nearest_neighbours_Å": {"H–O": 0.97, "P–O": 1.51, "Mg–O": 1.92}, "neighbours": {"Mg1": "6 O (2 at 2.07, 2 at 2.09 and 2 at 2.11 Å) [MgO₆ octahedron, angles 80 to 100°]", "Mg2": "5 O at 1.92 to 2.16 Å", "H": "1 O at 0.97 Å, facing 1 O at 2.21 Å (O–H···O 120°)", "P": "4 O (1 at 1.51, 2 at 1.54 and 1 at 1.56 Å)", "O1": "1 H at 0.97 Å and 3 Mg (1 at 2.08 and 2 at 2.09 Å)", "O2": "1 P at 1.56 Å and 3 Mg (2 at 2.11 and 1 at 2.16 Å)", "O3": "1 P at 1.51 Å and 1 Mg at 1.92 Å", "O4": "1 P at 1.54 Å and 2 Mg at 2.03 and 2.07 Å"}, "shortest_distances_of_other_pairs_Å": {"Mg–Mg": 3.07}, "lowest_mixture_of_other_formulas": [{"formula": "Mg3(PO4)2", "space_group": "P2_1/c", "share_of_atoms": 0.542, "formation_energy_eV_per_atom": -2.855, "structure_is_from": "the Materials Project"}, {"formula": "Mg7(PO4)2(OH)8", "space_group": "P2_1/c", "share_of_atoms": 0.458, "formation_energy_eV_per_atom": -2.275, "structure_is_from": "the Materials Project"}], "energy_above_that_mixture_meV_per_atom": -5}, "measured": ["Measured on Mg2(PO4)(OH) (holtedahlite, P31m): density 2.94 g/cm³ (measured specific gravity, natural sample)."], "notes_on_the_results": {"notes": ["Through its 6 O, Mg1 shares edges with 4 Mg, and corners with 2 Mg (Mg–O–Mg 130°) and 4 P. Through its 5 O, Mg2 shares edges with 2 Mg, and corners with 2 Mg (Mg–O–Mg 130°) and 4 P. Through its 4 O, P shares corners with 8 Mg.", "The crystal lies 6 meV per atom above another structure of this formula, one built by analogy with a form of Zn₂HPO₅, in space group Pnnm. That structure has a formation energy of −2.600 eV per atom and 11.0 Å³ per atom, and is listed with 36 atoms in its primitive cell. On its own mesh of k-points, that structure's gap is 5.4 eV in r²SCAN.", "The relaxed crystal is itself among the listed phases, one from the Materials Project, and the Materials Project or the COD lists a sample in its space group.", "No moments survive from a start with parallel spins.", "The band gap is direct, at Γ."]}, "run_times": {"relaxation_and_ground_state": ["The learned potential PET-MAD, first guess at the structure, which DFT may not use (36 atoms): 15 s on 4 vCPUs (AMD EPYC).", "r²SCAN single point (36 atoms, 24 k-points, spin-polarised): 27 s on 4 vCPUs (AMD EPYC).", "r²SCAN single point (36 atoms, 120 k-points): 11 s on 16 vCPUs (AMD EPYC).", "r²SCAN relaxation (36 atoms, 24 k-points, 5 steps): 9 s on 16 vCPUs (AMD EPYC).", "r²SCAN single point with band energies (36 atoms, 24 k-points, bands at 55 k-points): 12 s on 16 vCPUs (AMD EPYC).", "r²SCAN single point with band energies (36 atoms, 24 k-points, bands at 4 k-points): 16 s on 4 vCPUs (AMD EPYC).", "Together these used 12 vCPU-minutes."]}}